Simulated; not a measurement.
{"formula": "Ac3Cu2CmO8", "space_group": "P4mm", "property": "relaxed structure and formation energy", "method": {"name": "r²SCAN", "program": "dft", "known_error": "On compounds of Pa to Cm in our tests, with or without rVV10, it missed over 50 measured formation enthalpies by 0.07 to 0.08 eV per atom and 147 volumes by 2.2% on average."}, "notes": ["DFT took every step of the relaxation. No distortion of lower symmetry was looked for, except any that an order of spins or orbitals brings, so the crystal may be unstable against one.", "The values with spin–orbit coupling rest on a further run, with no atom moved and the spins started along c. All the others leave it out. With Pa to Cm we haven't tested the coupling's effect on the formation energy against measurement, and it can differ much between functionals and between programs.", "The hull is built from a list of measured and predicted phases of these elements, in the same method. Most of those were relaxed by a learned potential and then loosely by DFT, which in a few left the potential's cell as it was.", "In our tests the cohesive energies of 22 transition metals missed by 0.4 eV per atom on average, and a compound carries its elements' errors in proportion.", "In our tests the cohesive energies of Th to Cm missed by up to 1 eV per atom.", "The density takes Cm's mass number as 247.", "The states at the Fermi level are averaged over about 0.1 eV.", "A label such as Cu1 counts that element's sites, in the structure's order.", "Our list of phases has no other structure of this formula, so none was compared.", "Nearly all the compounds of Cm from which the hull is built are copies of like elements' compounds, so a missing competing phase is likelier than usual.", "r²SCAN binds monovalent Cu in oxides too weakly against divalent Cu and the metal, by about 0.1 eV for each Cu atom in our test against measurement. So it makes Cu₂O unstable against CuO and Cu, though the real one is stable.", "Without a U, r²SCAN can turn an insulating oxide or halide with moments into a metal.", "r²SCAN can give a metal moments that are too large, or that the real one lacks, and can choose the wrong order."], "values": {"formation_energy_eV_per_atom": -2.771, "energy_above_hull_meV_per_atom": 33, "cohesive_energy_eV_per_atom": 5.98, "band_gap_eV": 0.0, "states_at_fermi_level_per_eV_per_atom": 0.25, "unenhanced_sommerfeld_coefficient_mJ_per_K2_per_mol_of_atoms": 0.59, "density_g_per_cm3": 9.31, "volume_Å3_per_atom": 15.08, "magnetic_order": "antiferromagnetic", "kind_of_order_is_decided_in_this_method": true, "net_moment_μB_per_formula_unit": 0.0, "formation_energy_with_spin_orbit_eV_per_atom": -2.768, "band_gap_with_spin_orbit_eV": 0.0, "dimensions_of_bonding": 3, "is_polar": true, "nearest_neighbours_Å": {"Cu–O": 2.02, "Cm–O": 2.34, "Ac–O": 2.44}, "neighbours": {"Cu1 and Cu2": "4 O at 2.02 Å [CuO₄ square]", "Ac1, Ac2 and Ac3": "8 O (4 at 2.44 to 2.46 and 4 at 2.77 to 2.82 Å) [AcO₈ cube]", "Cm": "8 O (4 at 2.34 and 4 at 2.68 Å) [CmO₈ cube]", "O1": "2 Cm at 2.34 Å and 2 Ac at 2.46 Å", "O2": "2 Cu at 2.02 Å (179° apart) and 4 Ac (2 at 2.77 and 2 at 2.82 Å)", "O3": "4 Ac at 2.44 Å", "O4": "2 Cu at 2.02 Å (178° apart), 2 Cm at 2.68 Å and 2 Ac at 2.82 Å"}, "shortest_distances_of_other_pairs_Å": {"Cu–Cm": 3.33, "Cu–Ac": 3.44, "Ac–Cm": 3.73, "Ac–Ac": 3.87}, "lowest_mixture_of_other_formulas": [{"formula": "Ac2CuO4", "space_group": "I4/mmm", "share_of_atoms": 0.75, "formation_energy_eV_per_atom": -2.829, "structure_is_from": "our own calculations"}, {"formula": "CuCm2O4", "space_group": "I4/mmm", "share_of_atoms": 0.25, "formation_energy_eV_per_atom": -2.732, "structure_is_by_analogy": true}], "energy_above_that_mixture_meV_per_atom": 33}, "structure": {"cell": {"a": 4.04, "c": 12.939}, "sites": [["Cu", "1a", 0, 0, 0], ["Cu", "1b", 0.5, 0.5, 0.4807], ["Ac", "1a", 0, 0, 0.3328], ["Ac", "1a", 0, 0, 0.632], ["Ac", "1b", 0.5, 0.5, 0.8442], ["Cm", "1b", 0.5, 0.5, 0.1329], ["O", "2c", 0.5, 0, 0.2241], ["O", "2c", 0.5, 0, 0.4797], ["O", "2c", 0.5, 0, 0.7381], ["O", "2c", 0.5, 0, 0.9969]], "relaxed_in": "r²SCAN", "before_relaxation": {"source": "a guess, made by putting other elements into another crystal's structure, with its cell estimated from like compounds, by learned potentials and a fit to DFT's volumes", "space_group": "P4mm", "cell": {"a": 4.039, "c": 12.782}, "sites": [["Cu", "1a", 0, 0, 0], ["Cu", "1b", 0.5, 0.5, 0.486], ["Ac", "1a", 0, 0, 0.3357], ["Ac", "1a", 0, 0, 0.6367], ["Ac", "1b", 0.5, 0.5, 0.8463], ["Cm", "1b", 0.5, 0.5, 0.1384], ["O", "2c", 0.5, 0, 0.2308], ["O", "2c", 0.5, 0, 0.4852], ["O", "2c", 0.5, 0, 0.7413], ["O", "2c", 0.5, 0, 0.9972]]}}, "notes_on_the_results": {"notes": ["Through its 4 O, Cu1 shares edges with 4 Ac and 4 Cm, and corners with 4 Cu (Cu–O–Cu 178°). Through its 4 O, Cu2 shares edges with 8 Ac, and corners with 4 Cu (Cu–O–Cu 179°). Through its 8 O, Ac1 shares a face with 1 Ac, edges with 4 Cu, 4 Ac and 4 Cm, and corners with 4 Ac. Through its 8 O, Ac2 shares a face with 1 Ac, edges with 4 Cu and 8 Ac, and corners with 4 Ac. Through its 8 O, Ac3 shares a face with 1 Cm, edges with 4 Cu and 8 Ac, and corners with 4 Cm. Through its 8 O, Cm shares a face with 1 Ac, edges with 4 Cu, 4 Ac and 4 Cm, and corners with 4 Ac.", "The formation energy is relative to fcc Cu, fcc Ac, antiferromagnetic distorted double hcp Cm and O₂ molecules.", "The relaxed crystal is itself among the listed phases, one built by analogy with a form of La₃NdCu₂O₈.", "Actinium and curium have no stable isotopes, so this crystal is radioactive."]}, "run_times": {"relaxation_and_ground_state": ["r²SCAN single point, 10 runs (14 atoms, spin-polarised): from 42 s (50 k-points) to 3.1 min (100 k-points, light settings) on 4 vCPUs, summing to 22 min.", "r²SCAN single point, 10 runs (spin-polarised): from 24 s (28 atoms, 64 k-points, light settings) to 3.2 min (28 atoms, 216 k-points) on 16 vCPUs, summing to 15 min.", "r²SCAN relaxation, 2 runs (spin-polarised): 3.4 min (14 atoms, 243 k-points, 7 steps) and 7.5 min (28 atoms, 100 k-points, 6 steps) on 16 vCPUs (Intel Xeon).", "r²SCAN single point with band energies (28 atoms, 216 k-points, bands at 130 k-points, spin-polarised): 15 min on 16 vCPUs (Intel Xeon).", "r²SCAN single point with density of states (28 atoms, 75 k-points, 600-point k-mesh for the density of states, spin-polarised): 10 min on 16 vCPUs (Intel Xeon).", "r²SCAN+SOC single point with density of states (28 atoms, 75 k-points, 600-point k-mesh for the density of states): 39 min on 16 vCPUs (Intel Xeon).", "Together these used 25 vCPU-hours."]}}